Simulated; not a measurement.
{"formula": "AgGeF5", "space_group": "C2/c", "property": "electric field gradients and quadrupole couplings", "method": {"name": "r²SCAN", "program": "dft", "known_error": "In our tests on 74 crystals, 83 quadrupole couplings of various elements lay typically 10% from the measured ones, and within 25% four times in five, though small ones can be far off."}, "notes": ["The gradients are for atoms at rest. Vzz is the tensor's principal value of largest size. A coupling is the size of eQVzz/h, for the isotope's tabulated quadrupole moment Q (Stone, IAEA, INDC(NDS)-0833, 2021). A site's number counts its element's sites in the structure's order.", "The remaining notes are on the crystal's structure and ground state.", "r²SCAN puts Cu's and Ag's filled d levels too high, so such a compound's gap is typically 1 to 2 eV too narrow, and can close."], "caution": "The crystal's structure or ground state is in some doubt; see the notes after the results.", "structure": {"cell": {"a": 8.733, "b": 6.578, "c": 7.497, "beta": 112.84}, "sites": [["Ag", "4e", 0, 0.478, 0.25], ["Ge", "4a", 0, 0, 0], ["F", "4e", 0, 0.0503, 0.25], ["F", "8f", 0.0639, 0.2563, -0.0023], ["F", "8f", 0.2082, 0.079, 0.6064]], "relaxed_in": "r²SCAN", "starting_structure": "a calculated one from the Open Quantum Materials Database"}, "values": {"sites": {"Ag": {"Vzz_1e21_V_per_m2": -3.22, "asymmetry": 0.18}, "Ge": {"Vzz_1e21_V_per_m2": 15.0, "asymmetry": 0.2, "Vzz_axis": "towards a neighbouring F", "isotope": "73Ge", "quadrupole_coupling_size_MHz": 70.9, "highest_NQR_line_MHz": 11.8}, "F1": {"Vzz_1e21_V_per_m2": 17.8, "asymmetry": 0.19}, "F2": {"Vzz_1e21_V_per_m2": 15.0, "asymmetry": 0.28}, "F3": {"Vzz_1e21_V_per_m2": 17.2, "asymmetry": 0.03}}}, "ground_state": {"method": "r²SCAN", "program": "dft", "energy_above_hull_meV_per_atom": 18, "magnetic_order": "none"}, "notes_on_the_results": {"notes": ["By Löwdin's projections, Ge's p orbital along the axis of Vzz holds 0.45 electrons, and the two across it 0.45 each on average. These counts move charge from anions to cations, so they compare only between sites with like neighbours, and to about 0.03 electron. In our tests an imbalance of under 0.2 electron followed the gradient poorly.", "The remaining notes are on the crystal's structure and ground state.", "The crystal lies 18 meV per atom above another structure of this formula, one from Alexandria in space group C2/c too but with its atoms arranged differently."]}, "run_times": {"this_property": ["r²SCAN single point with electric field gradients (14 atoms, 196 k-points): 15 s on 4 vCPUs (AMD EPYC).", "r²SCAN single point (14 atoms, 196 k-points): 22 s on 4 vCPUs (AMD EPYC).", "Together these used 2.5 vCPU-minutes."]}}